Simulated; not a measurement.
{"formula": "CaGa", "space_group": "I4/mmm", "property": "orbital make-up of the electronic states", "method": {"name": "r²SCAN, with Löwdin's projections of the states", "program": "our DFT code", "known_error": "In our tests on 61 crystals, our DFT code and VASP agreed within 0.05 eV on a centre and 1 point on a share nine times in ten, but another choice of orbitals often changes a share by 10 to 60% of itself, and typically moves a centre by 0.1 eV, or by 0.3 for an early metal's d and 0.7 for a metal's p."}, "notes": ["Our DFT code projects the states on free atoms' orbitals, made orthogonal by Löwdin's method, and our own script averages over energy, so counts and shares are approximate.", "A shell's centre is the mean energy of the middle 80% of its filled states, over all its element's atoms, and its marks are the means around their 10% and 90% points. Its count includes its share of the bonds, so a formally empty shell has one too.", "Energies are from the Fermi level, and states are counted down to −17 eV. A shell may have gaps between its marks, so its centre is a mean and needn't be a level. Weight in a distant band can pull a mark far out, and the centre too.", "Densities of states are of both spins, and are converged to about 5%, except beside narrow peaks and in dips. Those at the Fermi level are averaged over about 0.1 eV, so beside a steep edge they take in its tail.", "The rest of the states lies in shells that aren't named, such as most elements' outer s, or in no orbital, as between the atoms. Most metals' empty p shells aren't projected on, so their neighbours' counts and shares take in part of that weight.", "The empty d shell of Ca is projected on for the shares, and not for the counts.", "The d shell of Ca is wide enough to take in part of the neighbours' states, so its weight at the Fermi level can be too high."], "values": {"filled_shells": {"Ga 4s": {"electrons_per_atom": 1.4, "centre_eV": -5.88, "lower_mark_eV": -8.1, "upper_mark_eV": -2.7}, "Ga 4p": {"electrons_per_atom": 2.8, "centre_eV": -1.72, "lower_mark_eV": -5.2, "upper_mark_eV": -0.4}}, "states_at_the_fermi_level_per_eV_per_atom": 0.49, "mean_states_per_eV_per_atom_in_ranges_from_the_fermi_level": {"−1.5 to 0 eV": 0.64, "−0.3 to 0 eV": 0.47, "0 to 0.3 eV": 0.44, "0 to 1.5 eV": 0.42}, "shares_at_the_fermi_level_percent": {"Ga 4p": 57, "Ca 3d": 37, "Ga 4s": 2, "the rest": 4}, "states_at_the_fermi_level_per_eV_per_atom_of_its_element": {"Ca 3d": 0.36, "Ga 4s": 0.024, "Ga 4p": 0.56}}, "structure": {"cell": {"a": 6.843, "c": 8.201}, "sites": [["Ca", "4d", 0, 0.5, 0.25], ["Ca", "4e", 0, 0, 0.1958], ["Ga", "8h", 0.3015, 0.3015, 0]], "relaxed_in": "r²SCAN", "starting_structure": "a calculated one from the Alexandria database"}, "ground_state": {"method": "r²SCAN", "program": "our DFT code", "energy_above_hull_meV_per_atom": 24, "magnetic_order": "none"}, "notes_on_the_results": {"notes": ["Within 1.5 eV of the Fermi level the density of states, per eV and atom and averaged over about 0.1 eV, is highest (1.01) at −0.90 eV. It stays above half of that from −1.38 to −0.63 eV. Within 1.5 eV of the Fermi level it is lowest (0.30) at +0.60 eV.", "The remaining notes are on the crystal's structure and ground state.", "The crystal lies 24 meV per atom above another structure of this formula, one from the Materials Project in space group Cmcm."]}, "run_times": {"this_property": ["Our DFT code, r²SCAN single point with density of states, 2 runs (8 atoms, 8×8×8 k-mesh, 14×14×14 k-mesh for the density of states): 25 to 35 s each on 16 vCPUs (Intel Xeon).", "Of these, the runs added for the analysis of the shells (methods run: r²SCAN) used 9.3 vCPU-minutes.", "Of these, the runs added for the analysis of the Fermi level (methods run: r²SCAN) used 6.7 vCPU-minutes.", "A calculation may also rest on runs that weren't added for it."]}}